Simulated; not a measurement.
{"formula": "Mn(H2PO2)2", "space_group": "R-3", "property": "Bader charges", "method": {"name": "r²SCAN, with Bader's analysis of the density", "program": "our DFT code", "known_error": "In our tests on over 100 crystals, our DFT code's and VASP's mean charges of an element differed by 0.01 e in the median, and by about 0.3 e at most, in perchlorates, where our DFT code's match a calculation with all the electrons."}, "notes": ["A Bader charge is not an oxidation state: in a salt it's usually smaller, and in an alloy it also counts how the atoms share the space.", "Our own script averages the atoms' charges, and gives any maximum of the density on a bond between two like atoms of a non-metal or metalloid to those atoms.", "The remaining notes are on the crystal's structure and ground state.", "r²SCAN can choose the wrong magnetic order, or give one to a crystal that really has none."], "caution": "The crystal's structure or ground state is in some doubt; see the notes after the results.", "values": {"mean_charges_e": {"Mn": 1.61, "H": -0.57, "P": 3.44, "O": -1.55}, "mean_basin_volumes_Å3": {"Mn": 10.0, "H": 10.8, "P": 4.9, "O": 17.3}}, "structure": {"cell": {"a": 20.627, "c": 8.046}, "sites": [["Mn", "18f", 0.0273, 0.2947, 0.3104], ["H", "18f", 0.04, 0.5003, 0.3526], ["H", "18f", 0.0351, 0.2024, 0.8772], ["H", "18f", 0.0701, 0.8869, 0.613], ["H", "18f", 0.0883, 0.8483, 0.1239], ["P", "18f", 0.0228, 0.7866, 0.0605], ["P", "18f", 0.0772, 0.5498, 0.2196], ["O", "18f", 0.0147, 0.7157, 0.1393], ["O", "18f", 0.023, 0.79, 0.8737], ["O", "18f", 0.0412, 0.5982, 0.194], ["O", "18f", 0.0798, 0.5072, 0.0707]], "relaxed_in": "r²SCAN", "starting_structure": "a calculated one from the Materials Project"}, "ground_state": {"method": "r²SCAN", "program": "our DFT code", "energy_above_hull_meV_per_atom": 43, "magnetic_order": "antiferromagnetic"}, "notes_on_the_results": {"notes": ["The basins leave out 20% of the cell, where the density is under 0.001 electrons per bohr³.", "The remaining notes are on the crystal's structure and ground state.", "Without a U, the gap in r²SCAN of a compound with moments on an open d shell can be several times too narrow."]}, "run_times": {"this_property": ["Our DFT code, r²SCAN single point with Bader charges (132 atoms, 3×3×3 k-mesh, spin-polarised): 2.9 min on 16 vCPUs (AMD EPYC)."]}}